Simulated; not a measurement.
{"series": "Ge on the Si site of amorphous SiO₂ in a stack of SiO₂ on Si(001) (model 2), by its depth at interface 1, Si(001) under SiO₂", "what_changes": "its depth, and with it the local bonds and strain, and the potential of any built-in field, which in a glass is an accident of this small cell", "about": "These values are gathered from the members' own records, and the series may have further members that aren't given here. A pair of members is compared in the methods that have both. The methods disagree on it if two put it in opposite orders, each by more than any stated margin, and it's otherwise too close to tell if one is within that margin. Signs are counted likewise. A percentage is null where the mean size is within the margin. Agreement between methods doesn't show that they're right.", "quantities": [{"quantity": "the formation energy of charge 0, in eV, with atoms exchanged with their elements", "methods_and_checks": ["Plane-wave PAW DFT, with waves that fade out about a cutoff of 510 eV and end at 561, the one k-point (¼, ¼, ¼) and 0.01 eV of Gaussian smearing. The meta-GGA r²SCAN and the screened hybrid HSE06 each relaxed all the atoms, at a fixed lattice. Each cell is a periodic stack of 200 to 350 atoms or so, and a charge's images are corrected for in a model of layered dielectrics. Each charge has the lowest form that a search found near that site with the charge kept at the defect. Where a level lies outside the stack's gap, one of its charges is only metastable, and may lie several eV over a form that gives its carrier to the bands. A layer's band edges are calculated apart, in the same functional on a k-mesh, and lined up by the potential at its inner atoms. They are the bulk material's, and lack a thin layer's confinement, though a monolayer's are those of the lone sheet. A crystal's have r²SCAN's shift from spin–orbit coupling, which nothing else has, and a glass's lie in the tails of its bands. Against 10 measured levels of dangling bonds at Si and SiC under SiO₂, HSE06 was 0.58 eV off on average (28% of the gap). That failed our check, as it did no better between like cases than predicting no change. On Si its +1/0 levels were on average 0.31 eV too low (28%), and its 0/−1 levels 0.13 eV too high (12%). On SiC those of a C adatom over a second-layer C, which may not be the measured centre, were 2.01 eV too high (62%). Against 46 measured levels of main-group defects in bulk crystals, placed in the middle of such stacks' channels, HSE06 gave a value for 43, and was 0.13 eV off on average (7% of the gap). That missed our marks, but beat predicting no change between like cases. Against 24 measured levels of transition metals placed likewise, HSE06 was 0.18 eV off on average (13% of the gap). That passed our check. Against 9 measured levels in insulators, which are less surely assigned, HSE06 gave a value for 7, and was 0.54 eV off on average (8% of the insulator's calculated gap), mostly too low. That missed our marks, but beat predicting no change between like cases. Against 36 measured valence offsets at insulators, HSE06 was 0.73 eV off on average (36% of their size), mostly too low. That missed our marks, but beat predicting no change between like cases. HSE06's isotropic hyperfine couplings were a median of 22% from 9 measured ones. That missed our marks, but beat predicting no change between like cases."], "members": [{"member": "1.5 Å into the amorphous SiO₂ from interface 1, Si(001) under SiO₂ (at Si1, which was bonded to four O)", "note": "In HSE06 these atoms have left their sites in the clean stack, by up to 3.2 Å: in charge 0, O254. The energies and levels of such a charge include that rearrangement.", "HSE06": 3.67, "HISS": 3.98, "r²SCAN": 3.62}, {"member": "1.8 Å into the amorphous SiO₂ from interface 1, Si(001) under SiO₂ (at Si161, which was bonded to four O)", "HSE06": 3.73, "HISS": 3.94, "r²SCAN": 3.83}, {"member": "3.5 Å into the amorphous SiO₂ from interface 1, Si(001) under SiO₂ (at Si154, which was bonded to four O)", "HSE06": 2.74, "HISS": 3.03, "r²SCAN": 2.71}, {"member": "5.2 Å into the amorphous SiO₂ from interface 1, Si(001) under SiO₂ (at Si171, which was bonded to four O)", "HSE06": 3.74, "HISS": 3.94, "r²SCAN": 3.83}], "agreement": {"margin": 0.05, "all methods": {"on_each_member's_sign": {"agree": 4, "disagree": 0}, "on_each_pair's_order": {"agree": 3, "disagree": 0, "too_close_to_tell": 3}}, "HISS against HSE06": {"on_each_member's_sign": {"agree": 4, "disagree": 0}, "on_each_pair's_order": {"agree": 3, "disagree": 0, "too_close_to_tell": 3}, "mean_difference": 0.252, "mean_absolute_difference_as_percent_of_the_mean_size": 7.3, "mean_absolute_difference_in_changes_between_members_as_percent_of_their_mean_size": 13.4}, "r²SCAN against HSE06": {"on_each_member's_sign": {"agree": 4, "disagree": 0}, "on_each_pair's_order": {"agree": 5, "disagree": 0, "too_close_to_tell": 1}, "mean_difference": 0.0275, "mean_absolute_difference_as_percent_of_the_mean_size": 1.9, "mean_absolute_difference_in_changes_between_members_as_percent_of_their_mean_size": 18.6}}}]}